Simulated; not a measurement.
{"formula": "Bi2ZnO4", "space_group": "C2/m", "property": "band gap", "method": {"name": "HSE06, without phonons or spin–orbit coupling, but for the values that name the coupling", "program": "dft", "known_error": "In our tests on 150 semiconductors to which it gave 1 to 4 eV, HSE06 missed the measured gap by 0.3 eV on average, and was up to about 1 eV too narrow in ionic ones."}, "notes": ["The change that spin–orbit coupling makes to the gap is from HSE06 made self-consistent with it.", "In our tests on 16 gaps under 4 eV, HSE06 with the coupling was 0.2 eV narrower than measured on average, and it can be 1 eV narrower in an ionic crystal.", "Coordinates of k are in the reciprocal axes of the conventional cell."], "caution": "The crystal's structure or ground state is in some doubt; see the notes after the results.", "structure": {"cell": {"a": 10.321, "b": 3.416, "c": 6.657, "beta": 116.09}, "sites": [["Bi", "4i", 0.2024, 0, 0.7278], ["Zn", "2a", 0, 0, 0], ["O", "4i", 0.1691, 0, 0.2997], ["O", "4i", 0.376, 0, 0.0575]], "relaxed_in": "r²SCAN", "starting_structure": "a calculated one from the Materials Project"}, "values": {"band_gap_eV": 3.0, "gap_type": "indirect", "valence_top_at": "zone-boundary point k = (1, 0, −0.5)", "conduction_bottom_at": "zone-boundary point k = (1, 0, 0)", "least_direct_gap_eV": 3.39, "least_direct_gap_at": "zone-boundary point k = (1, 0, 0)", "band_gap_with_spin_orbit_eV": 2.91, "least_direct_gap_with_spin_orbit_eV": 3.31}, "ground_state": {"method": "r²SCAN", "program": "dft", "energy_above_hull_meV_per_atom": 61, "band_gap_eV": 2.23, "band_gap_with_spin_orbit_eV": 2.14, "magnetic_order": "none"}, "notes_on_the_results": {"notes": ["The remaining notes are on the crystal's structure and ground state.", "The crystal's relaxation began in space group P-1 with 14 atoms in the primitive cell, and ended within 0.03 Å of the higher symmetry of space group C2/m.", "Another structure of this formula, one built by analogy with a form of ZnSb₂O₄, in space group P4_2/mbc, lies 12 meV per atom below the crystal."]}, "run_times": {"this_property": ["HSE06 single point with band energies, 2 runs (7 atoms): 13 s (36 k-points, bands at 1 k-point) and 16 s (108 k-points, bands at 6 k-points) on 16 vCPUs (AMD EPYC).", "HSE06+SOC single point with band energies (7 atoms, 36 k-points, bands at 1 k-point): 47 s on 16 vCPUs (AMD EPYC).", "Together these used 20 vCPU-minutes."]}}